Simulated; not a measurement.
{"formula": "RbNa3Pa4O12", "space_group": "Im-3", "property": "Bader charges", "method": {"name": "r²SCAN, with Bader's analysis of the density", "program": "our DFT code", "known_error": "In our tests on over 100 crystals, our DFT code's and VASP's mean charges of an element differed by 0.01 e in the median, and by about 0.3 e at most, in perchlorates, where our DFT code's match a calculation with all the electrons."}, "notes": ["A Bader charge is not an oxidation state: in a salt it's usually smaller, and in an alloy it also counts how the atoms share the space.", "Our own script averages the atoms' charges, and gives any maximum of the density on a bond between two like atoms of a non-metal or metalloid to those atoms.", "The values leave out spin–orbit coupling.", "The remaining notes are on the crystal's structure and ground state.", "Few compounds of Pa have been made, so a missing competing phase is likelier than usual.", "Where empty 5f levels set the gap, that in r²SCAN can be far narrower than a hybrid functional's, and we haven't tested it against measurement.", "With spin–orbit coupling a gap in r²SCAN is usually too narrow, so it needn't be nearer the real one than the gap without."], "values": {"mean_charges_e": {"Rb": 0.82, "Na": 0.89, "Pa": 2.96, "O": -1.28}, "mean_basin_volumes_Å3": {"Rb": 20.7, "Na": 9.1, "Pa": 15.8, "O": 15.9}}, "structure": {"cell": {"a": 8.453}, "sites": [["Rb", "2a", 0, 0, 0], ["Na", "6b", 0, 0.5, 0.5], ["Pa", "8c", 0.25, 0.25, 0.25], ["O", "24g", 0, 0.2009, 0.2938]], "relaxed_in": "r²SCAN", "starting_structure": "a calculated one from the Alexandria database"}, "ground_state": {"method": "r²SCAN", "program": "our DFT code", "energy_above_hull_meV_per_atom": 15, "magnetic_order": "none"}, "run_times": {"this_property": ["Our DFT code, r²SCAN single point with Bader charges (20 atoms, 5×5×5 k-mesh): 37 s on 4 vCPUs (Intel Xeon)."]}}